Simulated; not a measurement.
{"formula": "WMoTe3Se", "space_group": "P-6m2", "property": "lattice thermal conductivity", "of": {"temperature_K": 300}, "method": {"name": "the phonons' Boltzmann equation with three-phonon, four-phonon and isotope scattering, and wave-like tunnelling between branches, on forces from r²SCAN+rVV10", "program": "The DFT code, phono3py 4.13 and FourPhonon 1.3, with our own scripts for the force constants", "known_error": "In our test of r²SCAN+rVV10 near 300 K on 14 crystals of layers or chains, and none of molecules, it was typically a factor of 1.4 from the measured value, and mostly too high."}, "notes": ["W and Mo are ordered here on sites with like surroundings, over which a real sample may mix them at random. The conductivity is the ordered model's. Scattering by disorder is left out, so the disordered alloy's may be several times lower, above all where it mixes unlike masses.", "The conductivity is a mean over directions, for the perfect lattice as it is at 0 K, whether or not that survives to this temperature.", "The force constants were fitted to the forces in 90 randomly displaced supercells, with Born charges found by perturbation theory with r²SCAN.", "Across weak bonds the value is the least sure: in three layered crystals, other random supercells moved it by 11 to 24%, and the ratio of the best direction to the worst by up to 37%.", "The strongest bonds set the cubic forces' share, which says little of a loosely held atom.", "The carriers' medians are weighted by the heat that each mode carries, and that of the free path needn't be the product of the other two. These medians follow whichever modes still carry the heat, so more scattering can raise them.", "The carriers' speed along a direction is only its part that way, and the figures that name no direction are of the mean.", "Branches are counted from the lowest at each wavevector.", "The phonons' mesh has 675 wavevectors, and a listed mode's share of the heat is that of all its equivalent wavevectors together. The modes nearest Γ also stand for the longer waves that the mesh misses, so their shares, and those of the lowest frequencies, depend on the mesh.", "The grains' walls are taken to scatter every phonon. The values by axis within one grain include tunnelling.", "An element's sites are numbered in the order in which the structure lists them.", "Wavevectors q are in the reciprocal axes of the conventional cell.", "The values leave out spin–orbit coupling.", "The remaining notes are on the crystal's structure and ground state.", "The ground state's two gaps alone don't show whether spin–orbit coupling has inverted the bands.", "With spin–orbit coupling a gap in r²SCAN+rVV10 is usually too narrow, unless the bands are inverted, so it needn't be nearer the real one than the gap without."], "caution": "Some of these results are doubtful; see the notes after them.", "values": {"conductivity_W_per_m_K": 21, "conductivity_by_axis_W_per_m_K": {"a": 31, "b": 31, "c": 1.4}, "isotopically_pure_conductivity_W_per_m_K": 22, "conductivity_in_100_nm_grains_W_per_m_K": 9.6, "conductivity_by_axis_within_one_100_nm_grain_W_per_m_K": {"a": 14, "b": 14, "c": 0.37}, "frequency_below_which_heat_is_carried_in_100_nm_grains_cm-1": {"50%": 68, "90%": 107}, "percent_of_heat_by_the_lowest_three_branches_in_100_nm_grains": 24, "lattice_thermal_diffusivity_mm2_per_s": 13, "isochoric_heat_capacity_MJ_per_m3_K": 1.61, "heat_carriers": {"median_free_path_nm": 120, "median_speed_km_per_s": 2.2, "median_lifetime_ps": 47, "percent_of_heat_capacity_that_carries_half_the_heat": 3.2}, "heat_carriers_along_the_best_direction": {"median_speed_km_per_s": 2.0, "median_lifetime_ps": 46, "percent_of_heat_capacity_that_carries_half_the_heat": 2.1}, "heat_carriers_along_the_worst_direction": {"median_speed_km_per_s": 1.3, "median_lifetime_ps": 160, "percent_of_heat_capacity_that_carries_half_the_heat": 0.09}, "frequency_below_which_heat_is_carried_cm-1": {"50%": 56, "90%": 94}, "percent_of_heat_by_frequency_cm-1": {"0 to 40": 32, "40 to 60": 24, "60 to 80": 24, "80 to 100": 12, "100 to 120": 4, "over 120": 3}, "percent_of_heat_by_branch": {"1": 9, "2": 8, "3": 8, "4": 8, "5": 7, "6": 7, "7 to 36": 55}, "modes_that_carry_the_most_heat": [{"branch": 8, "at": "q = (1/15, 0, 1/3)", "equivalent_wavevectors": 12, "frequency_cm-1": 31, "speed_km_per_s": 3.6, "lifetime_ps": 130, "percent_of_heat": 3.9}, {"branch": 8, "at": "q = (1/15, 0, 0)", "equivalent_wavevectors": 6, "frequency_cm-1": 31, "speed_km_per_s": 3.9, "lifetime_ps": 130, "percent_of_heat": 2.7}, {"branch": 9, "at": "q = (1/15, 0, 1/3)", "equivalent_wavevectors": 12, "frequency_cm-1": 33, "speed_km_per_s": 3.5, "lifetime_ps": 110, "percent_of_heat": 2.1}, {"branch": 3, "at": "q = (1/15, 0, 1/3)", "equivalent_wavevectors": 12, "frequency_cm-1": 21, "speed_km_per_s": 2.5, "lifetime_ps": 140, "percent_of_heat": 1.8}, {"branch": 10, "at": "q = (2/15, 1/15, 1/3)", "equivalent_wavevectors": 24, "frequency_cm-1": 75, "speed_km_per_s": 2.9, "lifetime_ps": 54, "percent_of_heat": 1.6}, {"branch": 11, "at": "q = (1/15, 0, 1/3)", "equivalent_wavevectors": 12, "frequency_cm-1": 37, "speed_km_per_s": 3.2, "lifetime_ps": 82, "percent_of_heat": 1.5}, {"branch": 9, "at": "q = (1/15, 1/15, 1/3)", "equivalent_wavevectors": 12, "frequency_cm-1": 50, "speed_km_per_s": 3.2, "lifetime_ps": 76, "percent_of_heat": 1.4}, {"branch": 10, "at": "q = (2/15, 0, 1/3)", "equivalent_wavevectors": 12, "frequency_cm-1": 60, "speed_km_per_s": 3.4, "lifetime_ps": 74, "percent_of_heat": 1.3}], "heat_capacity_weighted_anharmonic_linewidth_percent_of_frequency": 0.34, "cubic_forces_at_classical_thermal_displacements_percent_of_harmonic": 13, "four_phonon_percent_of_heat_carrying_phonons_scattering": 3, "tunnelling_percent_of_conductivity": 0}, "structure": {"cell": {"a": 3.474, "c": 27.927}, "sites": [["W", "1a", 0, 0, 0], ["W", "1b", 0, 0, 0.5], ["Mo", "2h", "1/3", "2/3", 0.2433], ["Te", "2g", 0, 0, 0.1782], ["Te", "2g", 0, 0, 0.3085], ["Te", "2h", "1/3", "2/3", 0.4346], ["Se", "2h", "1/3", "2/3", 0.0576]], "relaxed_in": "r²SCAN+rVV10", "starting_structure": "a calculated one from the Alexandria database"}, "ground_state": {"method": "r²SCAN+rVV10", "program": "dft", "energy_above_hull_meV_per_atom": 34, "magnetic_order": "none"}, "notes_on_the_results": {"notes": ["The conductivity would be 4% higher without four-phonon scattering, and 11% lower in the relaxation-time approximation.", "Our own correction for the longest sound waves, which phono3py's mesh samples poorly, gives 6% of the conductivity.", "By the fitted force constants, the lowest optical mode at Γ is 15 cm⁻¹, moving the atoms mostly perpendicular to c, with 48% of its kinetic energy on W (29% on W1 and 19% on W2), 27% on Te (26% on Te3) and 25% on Se; and the lowest mode of the waves that double the cell, at A, is 8 cm⁻¹, moving the atoms mostly perpendicular to c, with 65% of its kinetic energy on Te (32% on Te3 and 17% on Te2), 23% on W (23% on W2) and 12% on Mo. Under 40 cm⁻¹ the fit can be off by tens of cm⁻¹, and can hide a weak instability. A mode can be low because its atoms are heavy, so these shares needn't show which atom is held most loosely.", "In its harmonic spectrum, by frozen waves, a mode at Γ or on the zone's boundary is too soft, beside the calculation's noise, to be sure of its frequency or that it's real.", "The remaining notes are on the crystal's structure and ground state.", "In r²SCAN+rVV10, a gap as narrow as this crystal's is often half the real one, or less."]}, "run_times": {"this_property": ["Drawing of randomly displaced supercells: 1 s on 4 vCPUs (AMD EPYC).", "r²SCAN+rVV10 single point, 94 runs: from 10 s (36 atoms, 9 k-points) to 50 s (60 atoms, 12 k-points) on 16 vCPUs, summing to 35 min.", "r²SCAN DFPT permittivity and Born charges with their ground state (12 atoms, 242 k-points, 648-point k-mesh for the density and further k-points of its own for the field's response): 74 s on 16 vCPUs (AMD EPYC).", "phono3py and FourPhonon, phonon Boltzmann transport with three-phonon scattering and randomly sampled four-phonon processes, after a fit of force constants to given forces (12 atoms, 675 three-phonon q-points): 3.5 min on 16 vCPUs (Intel Xeon).", "Together these used 11 vCPU-hours."]}}